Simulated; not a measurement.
{"formula": "BaNp4O12", "space_group": "C2/m", "property": "relaxed structure and formation energy", "method": {"name": "r²SCAN+U (U = 1 eV on Np)", "program": "dft", "known_error": "On 18 oxides and halides of Np and Pu in our tests, each left out of the fit of its elements' energies, it missed measured formation enthalpies by 0.04 eV per atom on average, but, partly against estimated enthalpies, it put some halides 0.05 to 0.27 too low."}, "notes": ["A learned potential took the relaxation's first steps, and DFT finished it. No distortion of lower symmetry was looked for, except any that an order of spins or orbitals brings, so the crystal may be unstable against one.", "The values with spin–orbit coupling rest on a further run, with no atom moved and the spins started along c. All the others leave it out.", "The hull is built from a list of measured and predicted phases of these elements, in the same method. Most of those were relaxed by a learned potential and then loosely by DFT, which in a few left the potential's cell as it was.", "The energies of the metals with a U, and of O₂, F₂ and Cl₂, each have a shift that is fitted to measured formation enthalpies.", "A label such as Np1 counts that element's sites, in the structure's order.", "The formation energy is relative to bcc Ba, Np's fitted energy and O₂'s fitted energy.", "Our list of phases has no other structure of this formula, so none was compared.", "The moments on neptunium are the spins alone, without the orbital moment, which opposes the spin and is usually as large or larger. The real moments on neptunium, and their order, may be quite different, or they may vanish.", "Neptunium has no stable isotope, so this crystal is radioactive.", "The formation energy isn't corrected for spin–orbit coupling.", "In our tests on NpO₂ and PuO₂, the gap in r²SCAN+U was 0.9 to 1.4 eV too narrow (against the measured gaps in McCleskey et al., J. Appl. Phys. 113, 013515, 2013).", "With spin–orbit coupling a gap in r²SCAN+U is usually too narrow, so it needn't be nearer the real one than the gap without.", "r²SCAN+U can choose the wrong magnetic order, or give one to a crystal that really has none.", "With a U, an order of the f orbitals can distort a crystal far more than it really does."], "caution": "Some of these results are doubtful; see the notes after them.", "structure": {"cell": {"a": 11.909, "b": 8.419, "c": 8.434, "beta": 134.17}, "sites": [["Ba", "2a", 0, 0, 0], ["Np", "4e", 0.25, 0.25, 0], ["Np", "4f", 0.25, 0.25, 0.5], ["O", "4i", 0.2215, 0, 0.4637], ["O", "4i", 0.24, 0, 0.0047], ["O", "8j", 0.0279, 0.2489, 0.7813], ["O", "8j", 0.2329, 0.2439, 0.2464]], "relaxed_in": "r²SCAN+U (U = 1 eV on Np)", "before_relaxation": {"source": "a calculated one from the Alexandria database", "space_group": "Im-3m", "cell": {"a": 8.43}, "sites": [["Ba", "2a", 0, 0, 0], ["Np", "8c", 0.25, 0.25, 0.25], ["O", "24h", 0, 0.2426, 0.2426]]}}, "values": {"formation_energy_eV_per_atom": -3.063, "energy_above_hull_meV_per_atom": 92, "band_gap_eV": 1.45, "density_g_per_cm3": 7.0, "volume_Å3_per_atom": 17.84, "magnetic_order": "antiferromagnetic", "kind_of_order_is_decided_in_this_method": true, "net_moment_μB_per_formula_unit": 0.0, "band_gap_with_spin_orbit_eV": 0.95, "dimensions_of_bonding": 3, "is_polar": false, "nearest_neighbours_Å": {"Np–O": 1.9, "Ba–O": 2.81}, "neighbours": {"Ba": "12 O at 2.81 to 2.96 Å [BaO₁₂ cuboctahedron]", "Np1": "6 O (2 at 1.90, 2 at 2.11 and 2 at 2.23 Å) [NpO₆ octahedron, uneven bonds, angles 85 to 95°]", "Np2": "6 O (2 at 2.00, 2 at 2.12 and 2 at 2.38 Å) [NpO₆ octahedron, uneven bonds, angles 83 to 97°]", "O1, O2 and O4": "2 Np at 2.00 to 2.23 Å (166 to 172° apart) and 1 Ba at 2.81 to 2.86 Å", "O3": "2 Np at 1.90 and 2.38 Å (178° apart) and 1 Ba at 2.96 Å"}, "shortest_distances_of_other_pairs_Å": {"Ba–Np": 3.65}, "lowest_mixture_of_other_formulas": [{"formula": "BaNp2O7", "space_group": "I4_1/amd", "share_of_atoms": 0.588, "formation_energy_eV_per_atom": -3.1, "structure_is_by_analogy": true}, {"formula": "Np2O5", "space_group": "C2/c", "share_of_atoms": 0.412, "formation_energy_eV_per_atom": -3.232, "structure_is_from": "the Materials Project"}], "energy_above_that_mixture_meV_per_atom": 92}, "notes_on_the_results": {"notes": ["The crystal's relaxation began in space group Im-3m with 17 atoms in the primitive cell, and didn't keep that symmetry.", "Through its 12 O, Ba shares faces with 8 Np. Through its 6 O, each Np shares faces with 2 Ba, and corners with 6 Np (Np–O–Np 166 to 178°).", "Occupations of the f shells' natural orbitals, out of 1 for each spin, with U = 1 eV on Np: Np2, majority 0.99 × 2, 0.38, 0.28, 0.16, 0.09, 0.07 and minority 0.24, 0.18, 0.12, 0.09, 0.07, 0.04, 0.00; Np1, majority 1.00, 0.49, 0.32, 0.27, 0.17, 0.15, 0.10 and minority 0.41, 0.23, 0.19, 0.14, 0.13, 0.10, 0.00. These 5f orbitals are found without spin–orbit coupling, which would mix them, so the real states are combinations of them.", "The electrons with a U may settle in several states, and this is the lowest that a search found in this cell. The orbitals with a U have less symmetry than the starting structure, and the atoms were free to follow.", "Whether the band gap is direct is left open, since the calculated cell is nearly 4 copies of a smaller one, whose bands it folds together."]}, "run_times": {"relaxation_and_ground_state": ["The learned potential PET-OMat, first guess at the structure, which DFT may not use (17 atoms): 13 s on 4 vCPUs (AMD EPYC).", "r²SCAN+U single point, 13 runs (17 atoms): from 20 s (36 k-points, light settings) to 94 s (32 k-points, spin-polarised) on 4 vCPUs, summing to 8.1 min.", "r²SCAN+U single point, 19 runs (spin-polarised): from 11 s (17 atoms, 36 k-points, light settings) to 99 s (17 atoms, 192 k-points) on 16 vCPUs, summing to 9.6 min.", "r²SCAN+U search for the lowest filling of the orbitals, 3 runs (17 atoms, 2×2×2 k-mesh, spin-polarised, light settings): 22 s to 9.7 min each on 4 vCPUs, summing to 12 min.", "r²SCAN+U relaxation, 4 runs (17 atoms, spin-polarised): from 50 s (5×5×5 k-mesh, 2 steps) to 44 min (5×5×5 k-mesh, 19 steps) on 16 vCPUs, summing to 52 min.", "r²SCAN+U single point with band energies, 5 runs (17 atoms, spin-polarised): from 51 s (5×5×5 k-mesh, bands at 15 k-points) to 2.5 min (5×5×5 k-mesh, bands at 133 k-points) on 16 vCPUs, summing to 9.3 min.", "r²SCAN+U+SOC single point with band energies, 2 runs (17 atoms, 24 k-points): 2.8 min (bands at 15 k-points) and 7.5 min (with a search for the band edges over many further k-points) on 16 vCPUs.", "Together these used 23 vCPU-hours."]}}